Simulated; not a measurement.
{"formula": "Hf2IrZn", "space_group": "P2_1/m", "property": "optical response and colour of a metal", "method": {"name": "r²SCAN", "program": "dft", "known_error": "In our tests on 21 metals, its reflectance near 633 nm missed the measured one by 4 percentage points in the median, but by 19 to 28 in copper, TiN and AuAl₂, and in an earlier test by 38 in VN."}, "notes": ["The spectrum is that of independent particles, without local fields or spin–orbit coupling. The free electrons' damping isn't calculated, but taken as 0.1 eV. The transitions between bands are smeared by 0.1 eV, and their lifetimes, which would smooth peaks and dips, are left out.", "A reflectance is a flat surface's at normal incidence, and the colour is that of its mirror reflection in daylight. They and ε are means over polarisations. The film is free-standing and has that mean ε, and the sunlight is AM1.5G. The sphere is far smaller than the wavelength, and a value for a range is a mean over photon energy. The dip is the lowest clear local minimum from 390 to 750 nm, and its place is only rough.", "The lowest plasmon is taken as the first energy at which ε₁ rises through zero with an ε₂ under 2, or under 5 if that zero is sharp. The strongest peak of energy loss can lie far higher. Over 8 eV ε₁ often grazes zero, so the plasmon can be many eV wide, and another zero could have counted. Its energy hasn't been tested against measurement."], "structure": {"cell": {"a": 5.543, "b": 4.335, "c": 6.661, "beta": 114.58}, "sites": [["Hf", "2e", 0.1927, 0.25, 0.4186], ["Hf", "2e", 0.2374, 0.25, 0.9076], ["Ir", "2e", 0.6534, 0.25, 0.2977], ["Zn", "2e", 0.6854, 0.25, 0.7965]], "relaxed_in": "r²SCAN", "starting_structure": "a guess, made by putting other elements into another crystal's structure, and relaxing or resizing it with learned potentials"}, "values": {"unscreened_plasma_energy_of_free_electrons_eV": 3.2, "least_unscreened_plasma_energy_over_polarisations_eV": 2.55, "polarisation_of_plasmon_and_onset": "in the direction in which the crystal conducts best", "lowest_plasmon_eV": 15.62, "interband_onset_eV": null, "reflectance_percent": {"450 nm": 42, "550 nm": 52, "633 nm": 52, "650 nm": 52}, "permittivity_at_633_nm": {"ε1": 2.9, "ε2": 20}, "dip_in_reflectance": {"wavelength_nm": 440, "reflectance_percent": 42}, "interband_ε2": {"0.5 eV": 42, "0.75 eV": 39, "1 eV": 32, "1.25 eV": 31, "1.5 eV": 25, "2 eV": 20, "3 eV": 13, "5 eV": 11}, "colour_CIELAB": {"L*": 77, "a*": -2, "b*": 8, "C*": 9}, "sunlight_absorbed_by_an_opaque_piece_percent": 46, "daylight_through_a_10_nm_film_percent": 25, "width_of_hyperbolic_range_eV": 0.0, "absorption_of_a_small_sphere_in_water_um2_per_um3": {"400 to 700 nm": 15, "700 to 1350 nm": 4.9}, "mean_interband_ε2_from_800_to_2500_nm": 34}, "ground_state": {"method": "r²SCAN", "program": "dft", "energy_above_hull_meV_per_atom": 0, "magnetic_order": "none"}, "notes_on_the_results": {"notes": ["The free electrons' plasma energy is 3.20 eV (3.7 along c, 3.3 along b and 2.5 perpendicular to the bc plane). The plasmon is given for light polarised in the direction in which the crystal conducts best. That polarisation's ε₁ first rises through zero at 1.06 eV, but with an ε₂ of 34 that is too damped to count as a plasmon. The lowest zero that is sharp, or has little loss, is the plasmon at 15.62 eV.", "For light polarised in the direction in which the crystal conducts best, the ε₂ of the transitions between bands is already over 1 at 0.3 eV, the lowest energy that is looked at, so no onset is given. A clear window, in which it stays under 1 just above the plasmon, is looked for only where the plasmon lies under 5 eV.", "At 633 nm, by axis, ε is −1.2 + 23i nearly perpendicular to the ab plane, 3.3 + 19i at 10° from a and 6.7 + 20i along b. Depending on the polarisation, the reflectance runs from 49 to 57%, a contrast of 8 points.", "The absorption of a small sphere of it in water has no strong, clear peak between 0.5 and 5 eV, but rises to 47 μm² per μm³ by 5 eV. The sphere's plasmon needs ε₁ near −3.5 and a small ε₂.", "From 4.21 eV to 5.59 eV, ε₁ is negative for one polarisation and positive for another, and that is the widest of several such stretches. But to count as hyperbolic it has to be larger in size than ε₂ in both, and no such range is 0.05 eV wide. Within that stretch it comes nearest at 4.67 eV, where ε is −1.9 + 11i nearly perpendicular to the ab plane and 2.1 + 12i at 5° from a."]}, "run_times": {"this_property": ["r²SCAN single point with independent-particle optics (8 atoms, 420 k-points, 210-point k-mesh for the optics, 155 bands, k·p interpolation between the k-points): 2.2 min on 4 vCPUs (AMD EPYC)."]}}